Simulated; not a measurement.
{"film": "amorphous In–Ga–Zn oxide (In:Ga:Zn = 1:4:1)", "defect": "two H in an oxygen vacancy", "method": "Plane-wave PAW DFT in our DFT code, at the one k-point (¼, ¼, ¼) and at the film's own fixed lattice. r²SCAN found the structures, with the middle of a smooth cutoff at 330 eV in the searches and then at 540 eV. HSE06, DD-PBE0 and HISS are single points at those structures, at 510 eV. DD-PBE0 has 1/ε∞ = 0.294 of exact exchange, by the film's calculated ε∞, and HISS is a double range-separated hybrid. An even number of electrons was relaxed without spin, and then tested for a lower magnetic state in r²SCAN, but in the hybrids only at saddles with a narrow gap. \"HSE06, relaxed\" is no single point, but has each structure converged again in HSE06. At each charge DFT relaxed starting structures about the site, and for a full shell that stayed there a learned potential proposed more. The lowest form at the site was taken, which needn't be the lowest in the cell. Where hops were searched, it then settled, step by step, into any lower minimum that it reaches with its electrons kept, either over less than 0.2 eV or, if that minimum is no hop away, by a way no higher than its lowest hop. Values are for the settled form unless they say otherwise. At charge 0 only forms with both H on metals were searched, and others may lie lower. At +2, which was searched less widely, the pair is H₂, or one H on metal with a hydroxyl near it. A formation energy has the Fermi level at the conduction edge, counts O from ½O₂ and H from ½H₂ at rest, and has Kumagai and Oba's correction for a charge's images. A level (q/q′) is the Fermi level at which those charges tie. Levels are counted from the same method's conduction edge in the perfect cell, with its atoms at rest, so a negative one is in the gap and a positive one in the band. A hop moves an O or H by over 1.5 Å to another site, or changes what an H is bonded to. It keeps any trapped electrons at every minimum and saddle on its way, and in r²SCAN has a barrier back of at least 0.15 eV. Its barrier is r²SCAN's highest saddle over the start, with no zero-point energy or correction for images. Where it has several, those within 0.1 eV of that one were tested too, and some lower ones, as where its prefactor is large. Its rate adds the waiting time over any of them that lengthens the wait by a quarter or more in some method. An untested one may still be the slowest. A rate is along that one way, and counts no time in any minimum but the start. A hop's end may fall further. A single hop may be undone, so these aren't the activation energies of diffusion. Rates are from harmonic transition-state theory with quantum modes and no thermal expansion, times Skodje and Truhlar's tunnelling factor for a parabolic barrier. A prefactor is one saddle's rate divided by exp(−barrier/kT), so it includes the zero-point energy, which the barrier leaves out. Every method's rate has r²SCAN's prefactor, in which any other mode within 15 cm⁻¹ of zero counts as 15. A site that has no such form, as one that traps nothing, has no value. A hop is a site's lowest of its sort in r²SCAN, even where the defect would sooner ionise. A site has no value where none of that sort was converged, and may have none where its search suggests a lower one, so those that have one needn't be typical. Nor has it one in a method in which the hop is shallow, with a filled level at its start or a counted saddle over the conduction edge or within 0.3 eV of it. Two sites of a cell that give the same values, as where they lead to one form, count once. Each quantity is over the sites that have it in all the methods shown, and a method that lacks over a fifth of its sites isn't shown. Sites are grouped by the metals about the vacant site, the hydroxyl's O or the hydride, and for a level about the O that was taken out.", "film's_making": "The film is modelled by 8 cubic, periodic and stoichiometric cells of 174 atoms, with no surface and no hydrogen of their own. A learned potential cooled each from a melt, at 10 K/ps from 1,900 to 700 K, at no pressure. r²SCAN relaxed the cells to zero pressure, though a cube keeps a shear stress of about 1 GPa, and aged them: it put a vacancy (neutral, and +2) or a proton at each O, or a hydride beside each metal atom, relaxed, undid that and relaxed again, and kept any form that was over 0.04 eV lower with no O–O or metal–metal bond. A wider search can still find lower ones. A sputtered or ALD film isn't made so, and its structure may differ.", "known_errors": {"levels": "At 34 sites r²SCAN's search was repeated with twice the effort and another seed. Of their 60 forms, 49 kept their energy within 0.05 eV. Seven came out lower, by up to 0.4 eV (about 30% of r²SCAN's gap), and four higher, by up to 0.75. Forms in five compositions were relaxed again in cells eight times as large, in r²SCAN at the lower cutoff and with no new search. Some bare vacancies then gave their electrons to the band, and fell by 0.4 to 1.5 eV (30% of r²SCAN's gap or more), so the small cell can hold forms that a film wouldn't. They were all three neutral ones whose filled level lay within 0.3 eV of the conduction edge, three of 13 from there to 0.7, and seven of nine at +1 within 0.6, but none of 13 deeper forms. With electrons kept at the defect, 39 levels moved by 0.05 eV (root mean square; 4% of that gap), and 81 formation energies by 0.06, but 20 others, in which more than five atoms move over 0.5 Å, by 0.18 (15%). At the same structures, 16 r²SCAN levels differed in VASP by 0.04 eV, and 40 formation energies by 0.07 (root mean squares; 3 and 5% of the gap). From each method's conduction edge, 29 levels lay on average 0.57 eV higher in r²SCAN than in the RPA with G₀W₀'s edge, and 0.40 higher in HSE06 (19 and 14% of G₀W₀'s gap). DD-PBE0's and HISS's differed from the RPA's by 2 and 5% of it (root mean squares), though their gaps are 17% wider.", "hops": "At 34 sites r²SCAN's search was repeated with twice the effort and another seed. Of their 50 lowest barriers, 37 stayed within 0.05 eV. The rest moved by a median of 24%, and three several-fold, mostly as the defect began in another form. At the full cutoff and with opposite finite differences, 12 hops' r²SCAN prefactors moved by 0.08 of a decade (root mean square; 20%), but the harmonic approximation itself wasn't tested. Converged again in cells eight times as large, in r²SCAN at the lower cutoff, 61 barriers moved by 0.10 eV (root mean square; 12% of their mean), and most where the defect rearranges the film widely. Nine more had saddles whose filled level lay over r²SCAN's conduction edge or within 0.3 eV of it, and at least four of those ionised. Even with their electrons kept at the defect, the nine fell by 25% on average (17% in HSE06 at those structures), and two by over 75%. At the same structures, 31 r²SCAN barriers differed in VASP by 0.05 eV (root mean square; 6%). Against the RPA at the same structures, 36 barriers of defects with H were on average 12% lower in r²SCAN, and 7 to 8% in HSE06 and DD-PBE0, while HISS's scattered by 12%. For 24 of bare vacancies, the root mean square difference was 5% in HSE06 and DD-PBE0, 10% in r²SCAN and 14% in HISS."}, "lab_check": {"levels": "We found no measured thermodynamic level or formation energy of this defect in an amorphous film, so those and their trends with composition are unchecked. HSE06's gap of amorphous InGaZnO₄ is 21% under measured ones, and DD-PBE0's and HISS's are 8 to 9% over.", "hops": "We found no measured barrier or rate that is known to be this defect's, so these values are unchecked. Models of films' anneals and transistors' drift that were built on like calculations have missed their tests against measurements."}, "density_g/cm³": 5.53, "sites": "8 in 8 cells, each chosen at random, apart from its cell's others", "of_which_are_in_a_lower_form_of_their_cell,_to_which_the_defect_led,_and_needn't_be_typical": 1, "mean_gap_eV": {"r²SCAN": 1.79, "HSE06": 2.94, "DD-PBE0": 4.09, "HISS": 3.89, "HSE06, relaxed": 2.99}, "sites_that_trap_no_further_electrons_in_r²SCAN,_which_alone_searched_them": 0, "other_sites_by_their_stable_charge_at_the_conduction_edge,_before_any_hop": {"r²SCAN": {"+2": 7, "0": 1}, "HSE06": {"+2": 5, "0": 3}, "DD-PBE0": {"0": 7, "+2": 1}, "HISS": {"0": 7, "+2": 1}, "HSE06, relaxed": {"+2": 4, "0": 3}}, "the level (+2/0) from the conduction edge, in eV": {"sites": 7, "mean": {"r²SCAN": 0.38, "HSE06": 0.17, "DD-PBE0": -0.31, "HISS": -0.23, "HSE06, relaxed": 0.14}, "standard_deviation": {"r²SCAN": 0.33, "HSE06": 0.33, "DD-PBE0": 0.34, "HISS": 0.37, "HSE06, relaxed": 0.33}, "least": {"r²SCAN": -0.01, "HSE06": -0.12, "DD-PBE0": -0.62, "HISS": -0.67, "HSE06, relaxed": -0.15}, "most": {"r²SCAN": 0.99, "HSE06": 0.82, "DD-PBE0": 0.35, "HISS": 0.49, "HSE06, relaxed": 0.79}}, "the level (+2/0) from the conduction edge once each charge has made the most downhill of its lowest few hops, if any, in eV": {"sites": 7, "mean": {"r²SCAN": 0.33, "HSE06": 0.1, "DD-PBE0": -0.38, "HISS": -0.29, "HSE06, relaxed": 0.07}, "standard_deviation": {"r²SCAN": 0.27, "HSE06": 0.26, "DD-PBE0": 0.27, "HISS": 0.29, "HSE06, relaxed": 0.26}, "least": {"r²SCAN": -0.11, "HSE06": -0.27, "DD-PBE0": -0.7, "HISS": -0.67, "HSE06, relaxed": -0.3}, "most": {"r²SCAN": 0.68, "HSE06": 0.47, "DD-PBE0": 0.01, "HISS": 0.19, "HSE06, relaxed": 0.44}}, "the formation energy at charge +2, in eV": {"sites": 7, "mean": {"r²SCAN": 3.34, "HSE06": 3.67, "DD-PBE0": 4.67, "HISS": 4.72, "HSE06, relaxed": 3.73}, "standard_deviation": {"r²SCAN": 0.49, "HSE06": 0.49, "DD-PBE0": 0.49, "HISS": 0.52, "HSE06, relaxed": 0.49}, "least": {"r²SCAN": 2.49, "HSE06": 2.74, "DD-PBE0": 3.71, "HISS": 3.67, "HSE06, relaxed": 2.8}, "most": {"r²SCAN": 4.09, "HSE06": 4.31, "DD-PBE0": 5.26, "HISS": 5.18, "HSE06, relaxed": 4.37}}, "the formation energy at charge 0, in eV": {"sites": 8, "mean": {"r²SCAN": 4.12, "HSE06": 4.02, "DD-PBE0": 4.05, "HISS": 4.26, "HSE06, relaxed": 4.01}, "standard_deviation": {"r²SCAN": 0.32, "HSE06": 0.34, "DD-PBE0": 0.35, "HISS": 0.38, "HSE06, relaxed": 0.34}, "least": {"r²SCAN": 3.54, "HSE06": 3.38, "DD-PBE0": 3.39, "HISS": 3.62, "HSE06, relaxed": 3.37}, "most": {"r²SCAN": 4.49, "HSE06": 4.37, "DD-PBE0": 4.41, "HISS": 4.67, "HSE06, relaxed": 4.38}}, "the energy of filling the same site's vacancy from H₂, from charge 0 to 0, for each H and with electrons at the conduction edge, in eV": {"sites": 6, "mean": {"r²SCAN": 0.13, "HSE06": 0.15, "DD-PBE0": 0.12, "HISS": 0.04, "HSE06, relaxed": 0.16}, "standard_deviation": {"r²SCAN": 0.23, "HSE06": 0.24, "DD-PBE0": 0.25, "HISS": 0.27, "HSE06, relaxed": 0.24}, "least": {"r²SCAN": -0.16, "HSE06": -0.18, "DD-PBE0": -0.23, "HISS": -0.35, "HSE06, relaxed": -0.16}, "most": {"r²SCAN": 0.5, "HSE06": 0.53, "DD-PBE0": 0.5, "HISS": 0.45, "HSE06, relaxed": 0.53}}, "the energy of filling the same site's vacancy from H₂, from charge +2 to 0, for each H and with electrons at the conduction edge, in eV": {"sites": 6, "mean": {"r²SCAN": 0.09, "HSE06": -0.11, "DD-PBE0": -0.61, "HISS": -0.57, "HSE06, relaxed": -0.14}, "standard_deviation": {"r²SCAN": 0.22, "HSE06": 0.24, "DD-PBE0": 0.23, "HISS": 0.24, "HSE06, relaxed": 0.24}, "least": {"r²SCAN": -0.23, "HSE06": -0.44, "DD-PBE0": -0.94, "HISS": -0.92, "HSE06, relaxed": -0.48}, "most": {"r²SCAN": 0.37, "HSE06": 0.21, "DD-PBE0": -0.29, "HISS": -0.24, "HSE06, relaxed": 0.19}}, "the barrier of the lowest hop found at charge 0 (H moves among the metals), in eV": {"sites": 8, "mean": {"r²SCAN": 0.84, "HSE06": 0.88, "DD-PBE0": 0.9, "HISS": 0.99, "HSE06, relaxed": 0.88}, "standard_deviation": {"r²SCAN": 0.33, "HSE06": 0.31, "DD-PBE0": 0.31, "HISS": 0.34, "HSE06, relaxed": 0.31}, "least": {"r²SCAN": 0.34, "HSE06": 0.39, "DD-PBE0": 0.41, "HISS": 0.45, "HSE06, relaxed": 0.39}, "most": {"r²SCAN": 1.26, "HSE06": 1.23, "DD-PBE0": 1.22, "HISS": 1.35, "HSE06, relaxed": 1.23}}, "log10 of the rate per second of the lowest hop found at charge 0 (H moves among the metals), at 100 °C": {"sites": 8, "mean": {"r²SCAN": 1.8, "HSE06": 1.3, "DD-PBE0": 1.0, "HISS": -0.3, "HSE06, relaxed": 1.3}, "standard_deviation": {"r²SCAN": 4.4, "HSE06": 4.1, "DD-PBE0": 4.0, "HISS": 4.3, "HSE06, relaxed": 4.1}}, "log10 of the rate per second of the lowest hop found at charge 0 (H moves among the metals), at 250 °C": {"sites": 8, "mean": {"r²SCAN": 5.0, "HSE06": 4.6, "DD-PBE0": 4.4, "HISS": 3.5, "HSE06, relaxed": 4.6}, "standard_deviation": {"r²SCAN": 3.1, "HSE06": 2.9, "DD-PBE0": 2.8, "HISS": 3.0, "HSE06, relaxed": 2.8}}, "log10 of the rate per second of the lowest hop found at charge 0 (H moves among the metals), at 400 °C": {"sites": 8, "mean": {"r²SCAN": 6.7, "HSE06": 6.5, "DD-PBE0": 6.3, "HISS": 5.6, "HSE06, relaxed": 6.4}, "standard_deviation": {"r²SCAN": 2.4, "HSE06": 2.2, "DD-PBE0": 2.1, "HISS": 2.3, "HSE06, relaxed": 2.2}}, "the barrier of the lowest hop found at charge 0 (from two H on metals to one H on metal and a hydroxyl), in eV": {"sites": 7, "mean": {"r²SCAN": 1.06, "HSE06": 1.11, "DD-PBE0": 1.17, "HISS": 1.34, "HSE06, relaxed": 1.11}, "standard_deviation": {"r²SCAN": 0.42, "HSE06": 0.44, "DD-PBE0": 0.46, "HISS": 0.52, "HSE06, relaxed": 0.44}, "least": {"r²SCAN": 0.66, "HSE06": 0.69, "DD-PBE0": 0.71, "HISS": 0.73, "HSE06, relaxed": 0.69}, "most": {"r²SCAN": 1.58, "HSE06": 1.7, "DD-PBE0": 1.81, "HISS": 2.09, "HSE06, relaxed": 1.7}}, "log10 of the rate per second of the lowest hop found at charge 0 (from two H on metals to one H on metal and a hydroxyl), at 100 °C": {"sites": 7, "mean": {"r²SCAN": 0.2, "HSE06": -0.5, "DD-PBE0": -1.3, "HISS": -3.6, "HSE06, relaxed": -0.5}, "standard_deviation": {"r²SCAN": 5.0, "HSE06": 5.3, "DD-PBE0": 5.6, "HISS": 6.3, "HSE06, relaxed": 5.3}}, "log10 of the rate per second of the lowest hop found at charge 0 (from two H on metals to one H on metal and a hydroxyl), at 250 °C": {"sites": 7, "mean": {"r²SCAN": 3.9, "HSE06": 3.4, "DD-PBE0": 2.8, "HISS": 1.2, "HSE06, relaxed": 3.4}, "standard_deviation": {"r²SCAN": 3.5, "HSE06": 3.7, "DD-PBE0": 3.9, "HISS": 4.5, "HSE06, relaxed": 3.7}}, "log10 of the rate per second of the lowest hop found at charge 0 (from two H on metals to one H on metal and a hydroxyl), at 400 °C": {"sites": 7, "mean": {"r²SCAN": 6.0, "HSE06": 5.6, "DD-PBE0": 5.1, "HISS": 3.9, "HSE06, relaxed": 5.6}, "standard_deviation": {"r²SCAN": 2.7, "HSE06": 2.8, "DD-PBE0": 3.0, "HISS": 3.4, "HSE06, relaxed": 2.8}}, "the barrier of the lowest hop found at charge 0 (from two H on metals to H₂), in eV": {"sites": 5, "mean": {"r²SCAN": 1.36, "HSE06": 1.46, "DD-PBE0": 1.54, "HISS": 1.71, "HSE06, relaxed": 1.46}, "standard_deviation": {"r²SCAN": 0.15, "HSE06": 0.14, "DD-PBE0": 0.15, "HISS": 0.19, "HSE06, relaxed": 0.14}, "least": {"r²SCAN": 1.23, "HSE06": 1.36, "DD-PBE0": 1.43, "HISS": 1.53, "HSE06, relaxed": 1.36}, "most": {"r²SCAN": 1.6, "HSE06": 1.69, "DD-PBE0": 1.8, "HISS": 2.02, "HSE06, relaxed": 1.69}}, "log10 of the rate per second of the lowest hop found at charge 0 (from two H on metals to H₂), at 100 °C": {"sites": 5, "mean": {"r²SCAN": -4.3, "HSE06": -5.6, "DD-PBE0": -6.7, "HISS": -9.1, "HSE06, relaxed": -5.6}, "standard_deviation": {"r²SCAN": 1.6, "HSE06": 1.5, "DD-PBE0": 1.6, "HISS": 2.0, "HSE06, relaxed": 1.4}}, "log10 of the rate per second of the lowest hop found at charge 0 (from two H on metals to H₂), at 250 °C": {"sites": 5, "mean": {"r²SCAN": 0.8, "HSE06": -0.2, "DD-PBE0": -1.0, "HISS": -2.7, "HSE06, relaxed": -0.2}, "standard_deviation": {"r²SCAN": 1.2, "HSE06": 1.1, "DD-PBE0": 1.2, "HISS": 1.5, "HSE06, relaxed": 1.1}}, "log10 of the rate per second of the lowest hop found at charge 0 (from two H on metals to H₂), at 400 °C": {"sites": 5, "mean": {"r²SCAN": 3.6, "HSE06": 2.9, "DD-PBE0": 2.3, "HISS": 0.9, "HSE06, relaxed": 2.9}, "standard_deviation": {"r²SCAN": 0.9, "HSE06": 0.9, "DD-PBE0": 0.9, "HISS": 1.2, "HSE06, relaxed": 0.8}}}